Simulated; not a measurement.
{"material": "amorphous Hf₅₃Mg₄₇ oxide", "family": "amorphous high-κ oxides", "design": {"base": "Hf", "second": "Mg", "second_percent": 47, "third": null, "third_percent": 0, "fourth": null, "fourth_percent": 0, "nitrogen": 0}, "nominal_atomic_percent": {"Hf": 20.95, "Mg": 18.58, "O": 60.47}, "method": "One cell of this glass, which learned potentials quenched from the melt and DFT then relaxed. One cell's values scatter about the glass's. Springs kept the hot anions from pairing. So fast a quench leaves more disorder than a real glass has, and the composition may really crystallise or unmix. VASP then calculated the cells in r²SCAN+rVV10 at one k-point, without spin. A cell counts as relaxed if no force is over 0.15 eV/Å. A learned potential proposes how the ions follow a strain or a field, and directions in which it slides are pinned. That can leave one cell's modulus a fifth too high. The moduli are Voigt's averages, an upper bound. Neighbours are counted within 1.32 times the cation's usual distance to its three nearest anions, and their means are over the cations. The mean bond length averages each kind of bond's median. The formation energy is from the elements' crystals and molecules, whose runs had their own cutoff and k-meshes, with no correction. The electrons' responses are plain r²SCAN's. The spectrum is of independent electrons on a finer mesh, with the empty bands raised by HSE06's shift. Tauc's line is fitted where α is 30,000 to 200,000 per cm, and no gap is given where it ends well below the cells' lowest transitions. The index is at 633 nm, from ε∞ in a finite field, with that spectrum's dispersion.", "check_against_measurements": {"summary": "Against measurements on dense films and bulk glasses of oxides and oxynitrides, this method's mean error, and its root-mean-square error in a change, were: density 1% low and 5% (45 cases); Young's modulus 18% low and 21% (29 cases); index 1% high and 3% (34 cases); dielectric constant κ 3% low and 37% (76 cases); Tauc gap 13% low and 23% (31 cases, and 1 with no value). Over amorphous materials of all sorts, they were 1% high and 2% for 50 bond lengths, and 1% high and 13% for 53 coordination numbers. No formation energy or thermal conductivity was compared.", "properties": {"density": {"bar": "met", "least_change_taken_as_resolved": "12%"}, "Young's modulus": {"bar": "missed, with an error in a change of 21% (23% among films), against a bar of 11% and 64% for predicting no change", "least_change_taken_as_resolved": "26%"}, "refractive index": {"bar": "missed, with an error in a change of 4.1% among films, against a bar of 3.5% and 19% for predicting no change", "least_change_taken_as_resolved": "7%"}, "dielectric constant κ": {"bar": "missed, with an error in a change of 37% (45% among films), against a bar of 15% and 90% for predicting no change", "least_change_taken_as_resolved": "57%"}, "Tauc gap": {"bar": "missed, with an error in a change of 23%, against a bar of 9% and 39% for predicting no change", "least_change_taken_as_resolved": "26%"}, "mean bond length": {"bar": "missed, with an error in a change of 2.7% among films, against a bar of 2% and 22% for predicting no change", "least_change_taken_as_resolved": "4%"}, "mean coordination number": {"bar": "missed, with an error in a change of 13% (15% among films), against a bar of 10% and 69% for predicting no change", "least_change_taken_as_resolved": "17%"}}}, "atoms_in_the_cell": {"Hf": 21, "Mg": 19, "O": 61}, "density_g_per_cm3": 7.374, "youngs_modulus_gpa": 166.026, "mean_coordination": 5.775, "mean_bond_length_angstrom": 2.086, "formation_energy_ev_per_atom": -3.435, "static_dielectric_constant": 17.684, "refractive_index": 1.957, "tauc_gap_ev": 5.508, "bulk_modulus_gpa": 130.356, "shear_modulus_gpa": 64.465, "electronic_dielectric_constant": 3.732, "hse06_gap_between_levels_at_gamma_ev": 5.49, "failures": [], "structure_from_the_learned_potential": {"cubic_cell_side_angstrom": 10.549, "positions_angstrom": {"Hf": [[3.687, 1.525, 1.788], [3.5, 5.673, 7.314], [7.952, 9.635, 0.427], [8.619, 4.553, 3.334], [9.789, 1.334, 2.592], [6.309, 6.296, 1.764], [0.585, 4.005, 7.606], [1.385, 3.905, 2.101], [9.901, 9.929, 8.644], [10.125, 1.791, 5.568], [1.593, 9.119, 1.636], [4.931, 0.036, 5.334], [5.319, 2.694, 7.032], [0.776, 6.04, 4.417], [5.311, 0.325, 9.458], [4.78, 9.257, 2.277], [6.145, 7.992, 8.032], [3.712, 3.849, 10.173], [5.642, 6.311, 4.87], [8.329, 2.372, 8.474], [6.798, 1.978, 3.892]], "Mg": [[1.449, 6.103, 9.972], [7.801, 10.345, 5.964], [8.132, 4.747, 6.343], [9.6, 7.0, 1.45], [9.203, 6.902, 9.094], [8.726, 7.362, 5.977], [6.507, 3.175, 1.001], [10.431, 9.17, 4.304], [7.538, 8.923, 3.366], [3.999, 3.817, 4.049], [0.75, 7.124, 7.174], [0.618, 1.607, 10.364], [9.326, 4.181, 0.175], [2.84, 8.403, 5.026], [2.4, 0.641, 7.505], [2.4, 1.232, 4.663], [6.387, 5.001, 9.101], [3.319, 6.445, 2.134], [3.594, 7.83, 9.733]], "O": [[5.984, 10.275, 0.868], [5.391, 4.81, 0.398], [4.573, 4.071, 8.372], [3.366, 10.209, 0.947], [0.65, 0.364, 1.423], [10.008, 5.634, 7.748], [1.62, 5.296, 6.197], [8.649, 8.908, 4.91], [6.987, 6.583, 6.41], [2.928, 8.272, 3.003], [9.696, 8.235, 7.533], [2.182, 4.473, 8.802], [1.101, 0.184, 8.878], [7.014, 3.788, 7.551], [4.844, 2.122, 0.121], [2.33, 5.194, 3.502], [4.099, 1.346, 8.047], [9.377, 3.234, 6.74], [4.025, 7.118, 5.873], [9.586, 8.632, 10.242], [4.214, 2.044, 5.32], [2.997, 10.151, 5.893], [10.377, 2.884, 1.288], [10.297, 3.006, 9.159], [9.455, 5.67, 5.07], [7.686, 3.454, 9.995], [6.551, 1.449, 8.417], [6.108, 9.316, 6.393], [4.794, 6.569, 8.587], [2.013, 7.736, 0.376], [6.48, 1.337, 5.879], [7.651, 7.918, 1.564], [4.755, 7.544, 1.058], [0.559, 0.474, 4.206], [6.179, 10.482, 3.669], [8.6, 10.336, 2.186], [2.532, 2.6, 3.152], [2.352, 2.558, 0.564], [1.375, 2.139, 6.471], [4.689, 4.615, 5.817], [9.204, 0.618, 7.124], [7.063, 9.495, 9.102], [7.295, 3.775, 4.708], [4.903, 5.482, 3.081], [3.736, 0.184, 3.425], [10.438, 5.377, 2.622], [7.367, 6.194, 3.614], [8.95, 0.72, 9.9], [0.17, 8.112, 2.68], [2.544, 5.09, 0.852], [7.942, 5.074, 1.473], [4.535, 9.186, 8.771], [10.276, 3.084, 3.935], [8.594, 1.084, 4.437], [0.983, 7.831, 5.312], [10.165, 5.906, 10.481], [7.999, 2.614, 2.38], [7.314, 6.738, 9.147], [2.247, 7.044, 8.334], [5.631, 8.018, 3.643], [5.247, 2.606, 2.666]]}}, "structure_relaxed_by_dft": {"cubic_cell_side_angstrom": 10.531, "positions_angstrom": {"Hf": [[3.67, 1.509, 1.778], [3.483, 5.665, 7.293], [7.928, 9.619, 0.444], [8.598, 4.544, 3.326], [9.759, 1.336, 2.589], [6.292, 6.274, 1.741], [0.593, 4.007, 7.551], [1.368, 3.892, 2.094], [9.888, 9.908, 8.66], [10.12, 1.781, 5.551], [1.596, 9.093, 1.647], [4.936, 0.027, 5.348], [5.331, 2.71, 6.996], [0.749, 6.126, 4.317], [5.323, 0.33, 9.42], [4.777, 9.235, 2.286], [6.125, 7.966, 8.032], [3.7, 3.836, 10.148], [5.65, 6.283, 4.864], [8.335, 2.371, 8.443], [6.757, 1.988, 3.899]], "Mg": [[1.443, 6.078, 9.956], [7.802, 10.335, 5.966], [8.159, 4.763, 6.346], [9.589, 7.006, 1.41], [9.179, 6.878, 9.071], [8.72, 7.359, 5.981], [6.496, 3.164, 0.998], [10.413, 9.17, 4.311], [7.522, 8.897, 3.381], [3.98, 3.828, 4.024], [0.741, 7.085, 7.149], [0.605, 1.607, 10.349], [9.297, 4.165, 0.16], [2.838, 8.394, 5.05], [2.395, 0.648, 7.496], [2.424, 1.238, 4.654], [6.372, 4.978, 9.084], [3.31, 6.432, 2.131], [3.57, 7.821, 9.714]], "O": [[5.965, 10.271, 0.87], [5.372, 4.79, 0.392], [4.565, 4.048, 8.352], [3.334, 10.162, 0.97], [0.649, 0.351, 1.434], [9.935, 5.616, 7.691], [1.606, 5.339, 6.175], [8.64, 8.903, 4.918], [6.987, 6.573, 6.417], [2.925, 8.258, 3.019], [9.674, 8.222, 7.549], [2.173, 4.463, 8.771], [1.109, 0.185, 8.879], [7.023, 3.796, 7.532], [4.814, 2.094, 0.091], [2.306, 5.196, 3.49], [4.125, 1.321, 7.971], [9.37, 3.23, 6.7], [4.046, 7.119, 5.881], [9.578, 8.603, 10.267], [4.267, 2.061, 5.261], [2.992, 10.159, 5.884], [10.342, 2.873, 1.275], [10.283, 3.007, 9.125], [9.453, 5.685, 5.027], [7.663, 3.431, 9.973], [6.563, 1.452, 8.394], [6.119, 9.292, 6.403], [4.769, 6.546, 8.583], [1.999, 7.701, 0.395], [6.491, 1.323, 5.882], [7.628, 7.901, 1.566], [4.739, 7.528, 1.062], [0.569, 0.474, 4.199], [6.175, 10.467, 3.673], [8.598, 10.289, 2.209], [2.524, 2.593, 3.143], [2.332, 2.551, 0.561], [1.39, 2.163, 6.459], [4.674, 4.608, 5.808], [9.22, 0.617, 7.123], [7.066, 9.483, 9.084], [7.253, 3.799, 4.708], [4.892, 5.472, 3.077], [3.737, 0.183, 3.423], [10.399, 5.364, 2.572], [7.352, 6.204, 3.594], [8.947, 0.715, 9.911], [0.21, 8.003, 2.753], [2.54, 5.076, 0.847], [7.906, 5.031, 1.466], [4.532, 9.167, 8.766], [10.258, 3.078, 3.909], [8.573, 1.103, 4.438], [0.979, 7.866, 5.337], [10.143, 5.879, 10.442], [7.974, 2.597, 2.388], [7.284, 6.726, 9.18], [2.226, 7.034, 8.331], [5.608, 8.015, 3.672], [5.23, 2.602, 2.63]]}}, "run_times": ["melt and quench on the learned potential PET-MAD-S 1.6 (with VASP's single points, to correct its pressure), 6 runs (99 to 101 atoms): 4,007 to 9,960 s each on 4 vCPUs (AMD EPYC, Intel Xeon).", "r²SCAN+rVV10 relaxation in VASP, 6 runs (99 to 101 atoms): 254 to 667 s each on 16 vCPUs (AMD EPYC, Intel Xeon).", "r²SCAN response to a field in VASP, 4 runs (99 to 101 atoms): 971 to 1,670 s each on 16 vCPUs (AMD EPYC).", "r²SCAN+rVV10 force constants in VASP, 4 runs (99 to 101 atoms): 650 to 1,097 s each on 16 vCPUs (AMD EPYC, Intel Xeon).", "r²SCAN+rVV10 elastic constants in VASP, 6 runs (99 to 101 atoms): 753 to 2,089 s each on 16 vCPUs (AMD EPYC, Intel Xeon).", "HSE06 levels in VASP, 4 runs (99 to 101 atoms): 145 to 218 s each on 16 vCPUs (AMD EPYC, Intel Xeon).", "r²SCAN optical spectrum in VASP, 4 runs (99 to 101 atoms): 439 to 863 s each on 16 vCPUs (AMD EPYC, Intel Xeon)."]}